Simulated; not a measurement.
{"formula": "Ti2CoNi", "space_group": "P4/mmm", "property": "magnetic ground state among collinear orders", "method": {"name": "r²SCAN", "program": "dft", "known_error": "On metals of V to Ni other than oxides and halides in our tests, it told rightly whether a magnet has a net moment or is an antiferromagnet in 82 of 96, made strong magnets' net moments 14% too large on average, and gave moments to 13 of 22 that have no magnetic order. Its competing phases and elements may have used any of our builds. Put on one zero, their energies agreed within 0.13 meV per atom in nine of ten, but about one magnetic run in fifty ended in another state."}, "notes": ["The moments are spins alone, and a site's is that within a sphere whose radius is about 0.4 of its atom's shortest bond.", "r²SCAN puts the magnetic metals Cr, Fe and Co too low in energy beside many of their compounds, so one that has been made can seem unstable, most of all where that element is among its competing phases.", "Plain r²SCAN's moments in the antiferromagnetic metals that we tested were about right where the measured ones are large, but 1 to 2 μB too high where those are about 2 μB or less. Plain r²SCAN also gives moments, small or large, to many metals that have no magnetic order."], "caution": "Some of these results are doubtful; see the notes after them.", "values": {"magnetic_order": "antiferromagnetic", "kind_of_order_is_decided_in_this_method": true, "net_moment_μB_per_formula_unit": 0.0, "site_moments_μB": {"Ti": [0.23, -0.23, 0.0], "Co": [1.49, -1.49]}, "list_of_orders": [{"order": "the ground state's order (spins opposed in none of the Co–Co pairs at 3.00 Å and half at 4.23 Å)", "energy_meV_per_magnetic_atom": -11.1}, {"order": "parallel spins on Co with Ni opposed", "energy_meV_per_magnetic_atom": 0}, {"order": "spins opposed in half of the Co–Co pairs at 3.00 Å and none at 4.23 Å", "energy_meV_per_magnetic_atom": 29}, {"order": "spins opposed in half of the Co–Co pairs at 3.00 Å and half at 4.23 Å", "energy_meV_per_magnetic_atom": 31}, {"order": "spins opposed in all of the Co–Co pairs at 3.00 Å and half at 4.23 Å", "energy_meV_per_magnetic_atom": 46}]}, "structure": {"cell": {"a": 4.238, "c": 2.977}, "sites": [["Ti", "2e", 0, 0.5, 0.5], ["Co", "1a", 0, 0, 0], ["Ni", "1c", 0.5, 0.5, 0]], "relaxed_in": "r²SCAN", "starting_structure": "a calculated one from the Alexandria database"}, "ground_state": {"method": "r²SCAN", "program": "dft", "energy_above_hull_meV_per_atom": 47}, "notes_on_the_results": {"notes": ["By their coarse meshes of k-points, the list's energies can be several meV off.", "Another structure of this formula, one from the Materials Project in space group P4/mmm too but with its atoms arranged differently, lies 8 meV per atom below the crystal.", "Spins are parallel out to 2.98 Å, and opposed in half of the Co–Co pairs at 4.24 Å and in half at 5.18 Å. The spins form alternating (100) layers, 4.2 Å apart.", "This is the lowest state found from 11 collinear starts. The list's distances and energies, per Co, are from rougher runs with fewer k-points, on the structure relaxed from parallel spins. With the two compared states relaxed and with the full k-points, this state lies 13.5 meV per Co below the state whose large Co spins are parallel. The list leaves out further states, from +46 up."]}}